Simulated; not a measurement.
{"formula": "CaTi2Rh2", "space_group": "I4/mmm", "property": "plasma frequency and Fermi velocity", "method": {"name": "r²SCAN", "program": "The DFT code and BoltzTraP2 26.3.1", "known_error": "In our tests on 28 metals, its plasma frequencies missed the measured ones by 13% in the median and were mostly too high, most of all in the magnets Fe and FeSn, at 1.7 and 2.6 times the measured."}, "notes": ["BoltzTraP2 interpolated the bands from 1237 irreducible k-points. The sums over the Fermi surface are at 300 K, without spin–orbit coupling. The plasma frequency is Drude's, unscreened. All electrons are taken to have one mean free path λ, which isn't calculated. Correlations that make electrons heavier are left out."], "structure": {"cell": {"a": 4.205, "c": 10.91}, "sites": [["Ca", "2a", 0, 0, 0], ["Ti", "4d", 0, 0.5, 0.25], ["Rh", "4e", 0, 0, 0.3778]], "relaxed_in": "r²SCAN", "starting_structure": "a calculated one from the Alexandria database"}, "values": {"plasma_frequency_eV": 2.93, "rms_fermi_velocity_1e5_m_per_s": 2.71, "resistivity_times_mean_free_path_1e-16_ohm_m2": 17.4, "lowest_plasma_frequency_eV": 2.93, "highest_plasma_frequency_eV": 2.94, "resistivity_times_mean_free_path_along_best_axis_1e-16_ohm_m2": 16.7, "resistivity_times_mean_free_path_along_worst_axis_1e-16_ohm_m2": 17.7}, "ground_state": {"method": "r²SCAN", "program": "dft", "energy_above_hull_meV_per_atom": 45, "magnetic_order": "none"}, "notes_on_the_results": {"notes": ["The plasma frequency is 2.93 eV in the ab plane and 2.94 along c, with a root mean square of 2.93. On their own k-mesh, these sums have 0.86 states per eV and atom at the Fermi level.", "The resistivity times λ is 17.7 × 10⁻¹⁶ Ω m² in the ab plane and 16.7 along c, with a harmonic mean of 17.4."]}, "run_times": {"this_property": ["r²SCAN single point with band energies, 5 runs (5 atoms, 512 k-points): from 13 s (bands at 89 k-points) to 22 s (bands at 320 k-points) on 4 vCPUs, summing to 87 s.", "r²SCAN single point with band energies, 2 runs (5 atoms, 512 k-points): 8 s (bands at 525 k-points) and 13 s (bands at 1,237 k-points) on 16 vCPUs (AMD EPYC).", "BoltzTraP2, band interpolation and Boltzmann transport, 4 runs (5 atoms, 4 bands): from 3 s (89 irreducible k-points) to 13 s (1,237 irreducible k-points) on 4 vCPUs (AMD EPYC), summing to 24 s.", "Together these used 13 vCPU-minutes."]}}